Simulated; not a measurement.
{"step": "AlI2* → AlI* + I*", "face": "η₂-CuAl(001)", "about": "Part of a network of reactions for the thermal atomic layer deposition of CuAl on itself. The slab was cut from the crystal at rev-vdW-DF2's lattice (a = 12.064, b = 4.085, c = 6.914 Å), and is 11.3 Å thick, with its lowest 70% of atoms held and Al and Cu outermost. That cell is monoclinic, with β = 124.9°. In rev-vdW-DF2 it had the lowest surface energy of 43 endings of 6 low-index faces that aren't polar, each in its smallest cell, at chemical potentials midway between those of the film's equilibria with its two neighbouring solids. In rev-vdW-DF2's tests of this slab with Cl, CO and an adatom, a finer k-mesh than the energies' moved an energy of adsorption by up to 0.02 eV (1.6%), a wider cell (where the site was the same) by 0.01 eV (1.1%), and more held layers by 0.05 eV (3.6%), where the percentages are of those energies' mean size. The film is taken to be this form of the crystal, though it may grow in another, or be amorphous.", "method": "Plane-wave PAW DFT in our DFT code. rev-vdW-DF2 made the structures and vibrations, from starts that learned potentials proposed, and r²SCAN+rVV10, optB88-vdW and RPBE are single points on those structures. optB88-vdW is close kin to rev-vdW-DF2, so their agreement shows little, and RPBE has no dispersion, so it binds large fragments too weakly. A star marks what is adsorbed. Each fragment is alone in its cell on a clean face, where a film that grows is crowded and rough. Energies are electronic, with no zero-point energy unless they say so. The slab is Al60Cu55, with its lowest 80 atoms held, in a cell of 1.23 nm² by 27.5 Å, with a dipole correction. Its k-mesh is 2×2 shifted for structures and 3×3 shifted for energies, which are extrapolated from a Gaussian smearing of 0.2 eV. Each energy had a search for lower electronic states. rev-vdW-DF2's also tested for a magnet, and the other methods have spin only where it found one. Wavenumbers are with the slab held still, so by the reduced mass the stretch of a bond to one of its atoms is too low, by up to about half where that atom is much the lighter. Reactants and products are each at their lowest found, and apart, from runs that aren't among those timed here. Atoms count as bonded within 1.22 times the sum of their covalent radii plus 0.1 Å, and hollows of different stacking aren't told apart.", "search": "The learned potential PET-MAD began 18 scans and 40 guesses with the bonds half made, and refined the lowest, which it also tried at 24 other places. Another learned potential climbed from 32 copies of the lowest tops. DFT tried 4 of the lowest paths, and a lower one may exist. Moves between sites and conformers are taken to be faster than the step. One calculator jumped between all these structures, which is the likely cause of any warning on its trajectory's energy.", "known_errors": ["Against 15 barriers of small molecules on Ru, Rh, Ir and NiAl, derived from measurements (three are those of functionals that match molecular beams, one of them RPBE), the mean absolute error was 0.41 eV (46% of the mean size) in rev-vdW-DF2, 0.50 (55%) in r²SCAN+rVV10, 0.35 (39%) in optB88-vdW and 0.16 (18%) in RPBE. On average rev-vdW-DF2 put the 7 from the gas 0.56 eV (77%) too low, the 5 splittings on the surface 0.29 eV (31%) too low and the 3 recombinations 0.28 eV (22%) too high. In rev-vdW-DF2, 29 differences between them of over 0.2 eV (0.87 on average) were 58% off, and 86% had the right sign. So rev-vdW-DF2 missed our pass mark (0.2 eV and 25%, with differences under 50% off and 85% right in sign). RPBE met it. Trends between faces are barely tested. No measured case had a halogen, a precursor or a large ligand, or was on Mo or a silicide.", "In all 26 whole reactions that were checked against tabulated enthalpies (of metal halides, carbonyls and RuO₄), all four methods put the way from the gaseous precursor to the film too far uphill, by a mean 1.6 to 1.9 eV a molecule (47% to 57% of the mean size). Their spread doesn't show this error, and how it's shared among the steps is unknown.", "A random 162 steps were searched again on PET-MAD alone, about three times as hard and from another seed. In rev-vdW-DF2 its top was over 0.1 eV lower (about 14% of a typical barrier) in 24, and that much higher in 11. Only 10 of the lower ones were converged saddles that lead to the products, and those were at most 0.5 eV lower.", "As a test of the program alone, VASP made r²SCAN+rVV10 single points on the same structures for 1099 steps of smaller fragments without spin. Its barriers differed from our DFT code's by a mean 0.004 eV (0.6% of their mean size), and by at most 0.03."], "outcome": "The top is a saddle that was converged on DFT's forces, with a negative curvature along its mode. DFT relaxations from its two sides gave the structures before and after it. Those could stop at 0.05 eV/Å, so either may be a shelf and no true minimum.", "top_above_the_reactants_eV": {"rev-vdW-DF2": 0.14, "r²SCAN+rVV10": 0.36, "optB88-vdW": 0.05, "RPBE": 0.17, "range": "0.31 eV, 172% of their mean size (0.31 eV without RPBE)"}, "reaction_energy_eV": {"rev-vdW-DF2": -0.13, "r²SCAN+rVV10": 0.04, "optB88-vdW": -0.18, "RPBE": -0.12, "range": "0.22 eV, 187% of their mean size (0.22 eV without RPBE)", "signs": "differ"}, "rates": {"about": "By transition-state theory, at kT/h over the highest in free energy of the top and the two sides, with no tunnelling, diffusion or count of equivalent paths. Where two fragments meet, a constant is per site, and is to be multiplied by both coverages. The adsorbate's atoms vibrate harmonically on a rigid slab, with imaginary modes and those under 50 cm⁻¹ raised to that, which understates the entropy of what is loosely bound.", "°C": [200, 300, 400], "forward": {"rev-vdW-DF2_zero_point_change_to_the_top_eV": -0.01, "rev-vdW-DF2_prefactor_over_the_top_at_300_°C_per_s": "2.9e+12", "log10_rate_constant_per_s": {"rev-vdW-DF2": [11.1, 11.3, 11.5], "r²SCAN+rVV10": [8.7, 9.4, 9.9], "optB88-vdW": [12.0, 12.1, 12.2], "RPBE": [10.8, 11.1, 11.3], "range": [3.3, 2.7, 2.3], "range_without_RPBE": [3.3, 2.7, 2.3]}}, "backward": {"rev-vdW-DF2_zero_point_change_to_the_top_eV": -0.01, "rev-vdW-DF2_prefactor_over_the_top_at_300_°C_per_s": "2.0e+12", "log10_rate_constant_per_s": {"rev-vdW-DF2": [9.5, 10.0, 10.3], "r²SCAN+rVV10": [8.9, 9.5, 9.9], "optB88-vdW": [9.8, 10.3, 10.6], "RPBE": [9.3, 9.8, 10.2], "range": [0.9, 0.8, 0.7], "range_without_RPBE": [0.9, 0.8, 0.7]}}}, "in_rev-vdW-DF2": {"apart": {"AlI2*": "Al to 3 Al and 2 Cu; I to 1 Al (×2)", "AlI*": "Al to 3 Al and 2 Cu; I to 1 Al", "I*": "I to 2 Al"}, "along_the_path": {"before": {"eV_against_the_top_on_the_structures_mesh": -0.01, "parting_Al1–I3_Å": 2.94, "bonded": "Al to 2 Al; I to 1 Al (×2)"}, "top": {"eV_against_the_top_on_the_structures_mesh": 0.0, "parting_Al1–I3_Å": 3.35, "bonded": "Al to 2 Al; I to 1 Al (×2)"}, "after": {"eV_against_the_top_on_the_structures_mesh": -0.1, "parting_Al1–I3_Å": 4.99, "bonded": "Al to 3 Al and 2 Cu; I to 1 Al; I to 2 Al"}}, "at_the_top": {"bonds_to_the_slab_Å": {"Al1–Al(s)": [2.56, 2.58], "I2–Al(s)": [2.73], "I3–Al(s)": [2.65]}, "own_bonds_Å": {"Al1–I2": 2.87}, "bader_charge_e": -1.17, "bader_charges_e": {"Al1": 0.23, "I2": -0.71, "I3": -0.69}, "work_function_eV": {"clean": 4.09, "with_it": 4.58}, "largest_move_of_a_slab_atom_Å": 0.39, "wavenumbers_cm-1": "17i 28 32 36 61 105 118 223 246", "structure_Å": "Al1 0.00 0.00 1.75; I2 1.62 -2.09 2.86; I3 -2.05 2.46 2.72; Al(s) 1.54 1.14 0.06; Al(s) -1.92 -0.59 0.14; Al(s) 1.69 -2.62 0.18; Al(s) -2.02 3.10 0.16"}}, "run_times": ["a search for a fragment's poses with the learned potential PET-MAD (118 atoms): 481 s on 16 vCPUs (AMD EPYC).", "a search for a step's saddles with the learned potential PET-MAD (118 atoms): 862 s on 16 vCPUs (AMD EPYC).", "rev-vdW-DF2 search for a saddle and its ends in our DFT code, with the learned potential PET-MAD choosing the steps, 2 runs (118 atoms): 761 to 1,144 s each on 16 vCPUs (AMD EPYC, Intel Xeon).", "rev-vdW-DF2 relaxation of a slab in our DFT code (115 atoms): 109 s on 16 vCPUs (Intel Xeon).", "rev-vdW-DF2 single point on a slab in our DFT code, with a search for lower electronic states, 3 runs (115 to 118 atoms): 61 to 696 s each on 16 vCPUs (AMD EPYC, Intel Xeon).", "r²SCAN+rVV10 single point on a slab in our DFT code, with a search for lower electronic states, 2 runs (115 to 118 atoms): 171 to 234 s each on 16 vCPUs (AMD EPYC).", "optB88-vdW single point on a slab in our DFT code, with a search for lower electronic states, 2 runs (115 to 118 atoms): 72 to 266 s each on 16 vCPUs (AMD EPYC, Intel Xeon).", "RPBE single point on a slab in our DFT code, with a search for lower electronic states, 2 runs (115 to 118 atoms): 43 to 91 s each on 16 vCPUs (AMD EPYC, Intel Xeon).", "searches for saddles and their ends with a learned potential, and not DFT (118 atoms): 6 s on one shared H100.", "rev-vdW-DF2 force constants of an adsorbate by finite differences in our DFT code (118 atoms): 365 s on 16 vCPUs (AMD EPYC)."]}